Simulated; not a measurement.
{"formula": "Sc2Au2Zn", "space_group": "P4/mbm", "property": "Bader charges", "method": {"name": "r²SCAN, with Bader's analysis of the density", "program": "our DFT code", "known_error": "In our tests on over 100 crystals, our DFT code's and VASP's mean charges of an element differed by 0.01 e in the median, and by about 0.3 e at most, in perchlorates, where our DFT code's match a calculation with all the electrons."}, "notes": ["A Bader charge is not an oxidation state: in a salt it's usually smaller, and in an alloy it also counts how the atoms share the space.", "Our own script averages the atoms' charges, and gives any maximum of the density on a bond between two like atoms of a non-metal or metalloid to those atoms.", "Electrons between the atoms, as in an electride, count as an atom's unless the density has a maximum there.", "The values leave out spin–orbit coupling."], "structure": {"cell": {"a": 7.441, "c": 3.505}, "sites": [["Sc", "4g", 0.166, 0.666, 0], ["Au", "4h", 0.3644, 0.8644, 0.5], ["Zn", "2b", 0, 0, 0.5]], "relaxed_in": "r²SCAN", "starting_structure": "a calculated one from the Alexandria database"}, "values": {"mean_charges_e": {"Sc": 1.66, "Au": -1.61, "Zn": -0.1}, "mean_basin_volumes_Å3": {"Sc": 11.1, "Au": 27.3, "Zn": 20.2}}, "ground_state": {"method": "r²SCAN", "program": "our DFT code", "energy_above_hull_meV_per_atom": 73, "magnetic_order": "none"}, "run_times": {"this_property": ["Our DFT code, r²SCAN single point with Bader charges (10 atoms, 448 k-points): 26 s on 4 vCPUs (Intel Xeon)."]}}